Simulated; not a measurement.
{"series": "the reactions of one O vacancy (at O83, a vacancy of O) in a stack of amorphous Al₂O₃ on bixbyite In₂O₃(001), by the reagent", "what_changes": "the reagent", "about": "These values are gathered from the members' own records, and the series may have further members that aren't given here. A pair of members is compared in the methods that have both. The methods disagree on it if two put it in opposite orders, each by more than any stated margin, and it's otherwise too close to tell if one is within that margin. Signs are counted likewise. A percentage is null where the mean size is within the margin. Agreement between methods doesn't show that they're right.", "quantities": [{"quantity": "the barrier from the start, in eV", "methods_and_checks": ["Plane-wave PAW DFT, with waves that fade out about a cutoff of 510 eV and end at 561, the one k-point (¼, ¼, ¼) and 0.01 eV of Gaussian smearing. A learned potential proposed each route, and r²SCAN and HSE06 each relaxed its ends and its elastic band, unless a member's note says otherwise. The other hybrids are single points on HSE06's path, and the other functionals on r²SCAN's. Each member has its own lowest route, so the partner atoms can differ, as well as what the series changes. A route has a start and an end. Each is this route's own local minimum, with the reactants or the products side by side, and their lowest form can lie well under it. Against 10 measured activation energies of H₂'s reaction with dangling bonds and of the H's loss, with zero-point terms, HSE06 was 0.35 eV off on average (16% of their size). That missed our marks, but beat predicting no change between like cases. The others' mean misses were: HISS 0.36 eV (17%), r²SCAN 0.39 eV (18%). At the Si and Ge of a channel, its barriers counted from H₂ in the gas were on average 0.33 eV too low (21%), and its energies to free an H atom 0.48 eV too high (18%). Some of the measured barriers count from H₂ dissolved in the oxide, which could move that first error by 0.1 eV (6%) either way. Those are all in Si, SiGe, SiC or SiO₂, and no other material's, passivant's or step's energy was checked. On amorphous Al₂O₃ on bixbyite In₂O₃(001): The disorder of so small a cell leaves a built-in field of about 0.5 V/nm in the film, in HSE06, which shifts its levels with depth."], "members": [{"member": "H that leaves", "note": "The step is H in the O vacancy → the vacancy + H on a nearby anion, in a cell of charge +1.", "HSE06": 1.61, "HISS": 1.88, "r²SCAN": 1.58}, {"member": "a proton that strips its H", "note": "The step is H in the O vacancy + H on a nearby anion → the vacancy + H₂, in a cell of charge +2. In HSE06 and r²SCAN the end's H₂ is stretched, so it is bound to the site and not free. In r²SCAN the end lies under 0.03 eV below the top, and so is hardly a minimum. The two paths differ in whether In39–H231 and In44–O88 change, so some of the functionals' spread may come from that.", "HSE06": 0.98, "HISS": 1.07, "r²SCAN": 0.85}], "agreement": {"margin": 0.05, "all methods": {"on_each_member's_sign": {"agree": 2, "disagree": 0}, "on_each_pair's_order": {"agree": 1, "disagree": 0}}, "HISS against HSE06": {"on_each_member's_sign": {"agree": 2, "disagree": 0}, "on_each_pair's_order": {"agree": 1, "disagree": 0}, "mean_difference": 0.18, "mean_absolute_difference_as_percent_of_the_mean_size": 13.9, "mean_absolute_difference_in_changes_between_members_as_percent_of_their_mean_size": 28.6}, "r²SCAN against HSE06": {"on_each_member's_sign": {"agree": 2, "disagree": 0}, "on_each_pair's_order": {"agree": 1, "disagree": 0}, "mean_difference": -0.08, "mean_absolute_difference_as_percent_of_the_mean_size": 6.2, "mean_absolute_difference_in_changes_between_members_as_percent_of_their_mean_size": 15.9}}}, {"quantity": "the reverse barrier, in eV", "methods_and_checks": [{"for": ["H that leaves", "a proton that strips its H"], "about": "Plane-wave PAW DFT, with waves that fade out about a cutoff of 510 eV and end at 561, the one k-point (¼, ¼, ¼) and 0.01 eV of Gaussian smearing. A learned potential proposed each route, and r²SCAN and HSE06 each relaxed its ends and its elastic band, unless a member's note says otherwise. The other hybrids are single points on HSE06's path, and the other functionals on r²SCAN's. Each member has its own lowest route, so the partner atoms can differ, as well as what the series changes. A route has a start and an end. Each is this route's own local minimum, with the reactants or the products side by side, and their lowest form can lie well under it. Against 10 measured activation energies of H₂'s reaction with dangling bonds and of the H's loss, with zero-point terms, HSE06 was 0.35 eV off on average (16% of their size). That missed our marks, but beat predicting no change between like cases. The others' mean misses were: HISS 0.36 eV (17%), r²SCAN 0.39 eV (18%). At the Si and Ge of a channel, its barriers counted from H₂ in the gas were on average 0.33 eV too low (21%), and its energies to free an H atom 0.48 eV too high (18%). Some of the measured barriers count from H₂ dissolved in the oxide, which could move that first error by 0.1 eV (6%) either way. Those are all in Si, SiGe, SiC or SiO₂, and no other material's, passivant's or step's energy was checked. On amorphous Al₂O₃ on bixbyite In₂O₃(001): The disorder of so small a cell leaves a built-in field of about 0.5 V/nm in the film, in HSE06, which shifts its levels with depth."}, {"for": ["H₂"], "about": "Plane-wave PAW DFT, with waves that fade out about a cutoff of 510 eV and end at 561, the one k-point (¼, ¼, ¼) and 0.01 eV of Gaussian smearing. A learned potential proposed each route, and r²SCAN and HSE06 each relaxed its ends and its elastic band, unless a member's note says otherwise. The other hybrids are single points on HSE06's path, and the other functionals on r²SCAN's. Each member has its own lowest route, so the partner atoms can differ, as well as what the series changes. A route has a start and an end. Each is this route's own local minimum, with the reactants or the products side by side, and their lowest form can lie well under it. A site alone was relaxed once from the clean stack's structure, with no search for lower forms. Against 10 measured activation energies of H₂'s reaction with dangling bonds and of the H's loss, with zero-point terms, HSE06 was 0.35 eV off on average (16% of their size). That missed our marks, but beat predicting no change between like cases. The others' mean misses were: HISS 0.36 eV (17%), r²SCAN 0.39 eV (18%). At the Si and Ge of a channel, its barriers counted from H₂ in the gas were on average 0.33 eV too low (21%), and its energies to free an H atom 0.48 eV too high (18%). Some of the measured barriers count from H₂ dissolved in the oxide, which could move that first error by 0.1 eV (6%) either way. Those are all in Si, SiGe, SiC or SiO₂, and no other material's, passivant's or step's energy was checked. On amorphous Al₂O₃ on bixbyite In₂O₃(001): The disorder of so small a cell leaves a built-in field of about 0.5 V/nm in the film, in HSE06, which shifts its levels with depth."}], "members": [{"member": "H that leaves", "note": "The step is H in the O vacancy → the vacancy + H on a nearby anion, in a cell of charge +1.", "HSE06": 0.91, "HISS": 0.92, "r²SCAN": 0.8}, {"member": "H₂", "note": "The step is the O vacancy + H₂ → 2 H on its cations. In HSE06 and r²SCAN the program warned that an end may lie above its minimum, which would make the barrier from it too low. In HSE06 the path dips at least 0.13 eV under its start on that side of the top, so the barrier from that dip is higher.", "HSE06": 1.4, "HISS": 1.63, "r²SCAN": 1.34, "r²SCAN+rVV10": 1.32, "RPBE": 1.15}, {"member": "a proton that strips its H", "note": "The step is H in the O vacancy + H on a nearby anion → the vacancy + H₂, in a cell of charge +2. In HSE06 and r²SCAN the end's H₂ is stretched, so it is bound to the site and not free. In r²SCAN the end lies under 0.03 eV below the top, and so is hardly a minimum. The two paths differ in whether In39–H231 and In44–O88 change, so some of the functionals' spread may come from that.", "HSE06": 0.03, "HISS": 0.07, "r²SCAN": 0.02}], "agreement": {"margin": 0.05, "all methods": {"on_each_member's_sign": {"agree": 2, "disagree": 0, "too_close_to_tell": 1}, "on_each_pair's_order": {"agree": 3, "disagree": 0}}, "HISS against HSE06": {"on_each_member's_sign": {"agree": 2, "disagree": 0, "too_close_to_tell": 1}, "on_each_pair's_order": {"agree": 3, "disagree": 0}, "mean_difference": 0.0933, "mean_absolute_difference_as_percent_of_the_mean_size": 12.0, "mean_absolute_difference_in_changes_between_members_as_percent_of_their_mean_size": 16.1}, "r²SCAN against HSE06": {"on_each_member's_sign": {"agree": 2, "disagree": 0, "too_close_to_tell": 1}, "on_each_pair's_order": {"agree": 3, "disagree": 0}, "mean_difference": -0.06, "mean_absolute_difference_as_percent_of_the_mean_size": 7.7, "mean_absolute_difference_in_changes_between_members_as_percent_of_their_mean_size": 7.3}}}, {"quantity": "the reaction energy, in eV", "methods_and_checks": ["Plane-wave PAW DFT, with waves that fade out about a cutoff of 510 eV and end at 561, the one k-point (¼, ¼, ¼) and 0.01 eV of Gaussian smearing. A learned potential proposed each route, and r²SCAN and HSE06 each relaxed its ends and its elastic band, unless a member's note says otherwise. The other hybrids are single points on HSE06's path, and the other functionals on r²SCAN's. Each member has its own lowest route, so the partner atoms can differ, as well as what the series changes. A route has a start and an end. Each is this route's own local minimum, with the reactants or the products side by side, and their lowest form can lie well under it. Against 10 measured activation energies of H₂'s reaction with dangling bonds and of the H's loss, with zero-point terms, HSE06 was 0.35 eV off on average (16% of their size). That missed our marks, but beat predicting no change between like cases. The others' mean misses were: HISS 0.36 eV (17%), r²SCAN 0.39 eV (18%). At the Si and Ge of a channel, its barriers counted from H₂ in the gas were on average 0.33 eV too low (21%), and its energies to free an H atom 0.48 eV too high (18%). Some of the measured barriers count from H₂ dissolved in the oxide, which could move that first error by 0.1 eV (6%) either way. Those are all in Si, SiGe, SiC or SiO₂, and no other material's, passivant's or step's energy was checked. On amorphous Al₂O₃ on bixbyite In₂O₃(001): The disorder of so small a cell leaves a built-in field of about 0.5 V/nm in the film, in HSE06, which shifts its levels with depth."], "members": [{"member": "H that leaves", "note": "The step is H in the O vacancy → the vacancy + H on a nearby anion, in a cell of charge +1.", "HSE06": 0.7, "HISS": 0.97, "r²SCAN": 0.78}, {"member": "a proton that strips its H", "note": "The step is H in the O vacancy + H on a nearby anion → the vacancy + H₂, in a cell of charge +2. In HSE06 and r²SCAN the end's H₂ is stretched, so it is bound to the site and not free. In r²SCAN the end lies under 0.03 eV below the top, and so is hardly a minimum. The two paths differ in whether In39–H231 and In44–O88 change, so some of the functionals' spread may come from that.", "HSE06": 0.95, "HISS": 1.0, "r²SCAN": 0.83}], "agreement": {"margin": 0.05, "all methods": {"on_each_member's_sign": {"agree": 2, "disagree": 0}, "on_each_pair's_order": {"agree": 0, "disagree": 0, "too_close_to_tell": 1}}, "HISS against HSE06": {"on_each_member's_sign": {"agree": 2, "disagree": 0}, "on_each_pair's_order": {"agree": 0, "disagree": 0, "too_close_to_tell": 1}, "mean_difference": 0.16, "mean_absolute_difference_as_percent_of_the_mean_size": 19.4, "mean_absolute_difference_in_changes_between_members_as_percent_of_their_mean_size": 88.0}, "r²SCAN against HSE06": {"on_each_member's_sign": {"agree": 2, "disagree": 0}, "on_each_pair's_order": {"agree": 0, "disagree": 0, "too_close_to_tell": 1}, "mean_difference": -0.02, "mean_absolute_difference_as_percent_of_the_mean_size": 12.1, "mean_absolute_difference_in_changes_between_members_as_percent_of_their_mean_size": 80.0}}}]}